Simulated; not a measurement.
{"formula": "Hf3Zr3NbN8", "space_group": "R-3m", "property": "relaxed structure and formation energy", "method": {"name": "r²SCAN", "program": "dft", "known_error": "On compounds other than oxides and halides in our tests, it missed measured formation enthalpies by 0.06 eV per atom and volumes by 1.6% on average. Its competing phases and elements may have used any of our builds. Put on one zero, their energies agreed within 0.13 meV per atom in nine of ten, but about one magnetic run in fifty ended in another state."}, "notes": ["A learned potential took the relaxation's first steps, and DFT finished it. No distortion of lower symmetry was looked for, except any that an order of spins or orbitals brings, so the crystal may be unstable against one.", "The values with spin–orbit coupling rest on a further run, with no atom moved. All the others leave it out.", "The hull is built from a list of measured and predicted phases of these elements, in the same method. Most of those were relaxed by a learned potential and then loosely by DFT, which in a few left the potential's cell as it was.", "In our tests the cohesive energies of 22 transition metals missed by 0.4 eV per atom on average, and a compound carries its elements' errors in proportion.", "The states at the Fermi level are averaged over about 0.1 eV.", "A label such as N1 counts that element's sites, in the structure's order.", "The formation energy is relative to hcp Hf, ω-Zr (lower in r²SCAN than its usual form), bcc Nb and N₂ molecules.", "Our list of phases has no other structure of this formula, so none was compared."], "structure": {"cell": {"a": 6.373, "c": 15.659}, "sites": [["Hf", "9d", 0.5, 0, 0.5], ["Zr", "9e", 0.5, 0, 0], ["Nb", "3b", 0, 0, 0.5], ["N", "6c", 0, 0, 0.247], ["N", "18h", 0.1612, 0.8388, 0.578]], "relaxed_in": "r²SCAN", "before_relaxation": {"source": "a calculated one from the Alexandria database", "space_group": "R-3m", "cell": {"a": 6.4, "c": 15.739}, "sites": [["Hf", "9d", 0.5, 0, 0.5], ["Zr", "9e", 0.5, 0, 0], ["Nb", "3b", 0, 0, 0.5], ["N", "6c", 0, 0, 0.2464], ["N", "18h", 0.1633, 0.8367, 0.5781]]}}, "values": {"formation_energy_eV_per_atom": -1.783, "energy_above_hull_meV_per_atom": 51, "cohesive_energy_eV_per_atom": 7.18, "band_gap_eV": 0.0, "states_at_fermi_level_per_eV_per_atom": 0.26, "unenhanced_sommerfeld_coefficient_mJ_per_K2_per_mol_of_atoms": 0.62, "density_g_per_cm3": 9.17, "volume_Å3_per_atom": 12.24, "magnetic_order": "none", "formation_energy_with_spin_orbit_eV_per_atom": -1.781, "band_gap_with_spin_orbit_eV": 0.0, "states_at_fermi_level_with_spin_orbit_per_eV_per_atom": 0.27, "dimensions_of_bonding": 3, "is_polar": false, "nearest_neighbours_Å": {"Nb–N": 2.16, "Hf–N": 2.23, "Zr–N": 2.28}, "neighbours": {"Hf": "6 N at 2.23 Å, 4 Hf at 3.19 Å, 2 Nb at 3.19 Å and 4 Zr at 3.19 Å [HfN₆ octahedron, angles 85 to 95°]", "Zr": "6 N at 2.28 Å, 4 Zr at 3.19 Å, 4 Hf at 3.19 Å and 2 Nb at 3.19 Å [ZrN₆ octahedron, angles 85 to 95°]", "Nb": "6 N at 2.16 Å, 6 Hf at 3.19 Å and 6 Zr at 3.19 Å [NbN₆ octahedron]", "N1": "3 Hf at 2.23 Å and 3 Zr at 2.28 Å", "N2": "1 Nb at 2.16 Å, 2 Hf at 2.23 Å and 2 Zr at 2.28 Å"}, "lowest_mixture_of_other_formulas": [{"formula": "Hf3N4", "space_group": "C2/m", "share_of_atoms": 0.467, "formation_energy_eV_per_atom": -1.875, "structure_is_from": "OQMD"}, {"formula": "ZrN", "space_group": "P6_3/mmc", "share_of_atoms": 0.4, "formation_energy_eV_per_atom": -1.953, "structure_is_from": "our own calculations"}, {"formula": "NbN", "space_group": "P-62m", "share_of_atoms": 0.133, "formation_energy_eV_per_atom": -1.338, "structure_is_by_analogy": true}], "energy_above_that_mixture_meV_per_atom": 51}, "notes_on_the_results": {"notes": ["Through its 6 N, Hf shares edges with 4 Hf, 4 Zr and 2 Nb, and corners with 6 Zr. Through its 6 N, Zr shares edges with 4 Hf, 4 Zr and 2 Nb, and corners with 6 Hf. Through its 6 N, Nb shares edges with 6 Hf and 6 Zr.", "The ZrN in the mixture lies 16 meV per atom below a measured form, which is in space group Fm-3m (COD 1538058).", "No lower state came from starting with parallel or opposed spins."]}, "run_times": {"relaxation_and_ground_state": ["The learned potential PET-MAD, first guess at the structure, which DFT may not use (15 atoms): 14 s on 4 vCPUs (AMD EPYC).", "r²SCAN single point, 6 runs (15 atoms): from 8 s (6×6×6 k-mesh, light settings) to 26 s (6×6×6 k-mesh, spin-polarised, light settings) on 4 vCPUs (Intel Xeon), summing to 1.8 min.", "r²SCAN single point, 3 runs (30 atoms, 108 k-points, spin-polarised, light settings): 13 to 90 s each on 16 vCPUs (AMD EPYC), summing to 3.2 min.", "r²SCAN relaxation (15 atoms, 6×6×6 k-mesh, 6 steps): 12 s on 16 vCPUs (AMD EPYC).", "r²SCAN single point with band energies (15 atoms, 6×6×6 k-mesh, bands at 162 k-points): 9 s on 16 vCPUs (AMD EPYC).", "r²SCAN single point with density of states (15 atoms, 5×5×5 k-mesh, 10×10×10 k-mesh for the density of states): 12 s on 16 vCPUs (AMD EPYC).", "r²SCAN+SOC single point with density of states (15 atoms, 5×5×5 k-mesh, 10×10×10 k-mesh for the density of states): 28 s on 16 vCPUs (AMD EPYC).", "Together these used 76 vCPU-minutes."]}}